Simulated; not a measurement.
{"formula": "WC", "space_group": "P-6m2", "property": "relaxed structure and ground state", "method": {"name": "HSEsol", "program": "dft", "in_general": "The crystal is relaxed with density functional theory in a plane-wave PAW code, using HSEsol, a hybrid of PBEsol with a quarter of exact exchange at short range, with spin. DFT starts from a learned potential's guess (PET-MAD or PET-OMat) where that lies near the starting structure, and from the starting structure too where the guess goes far. A few collinear magnetic orders are tried wherever a moment survives, and the relaxation keeps the starting symmetry unless such an order lowers it. All this is at 0 K, for perfectly ordered crystals, without zero-point energy, spin–orbit coupling, a Hubbard U or long-range dispersion forces. Here r²SCAN relaxes each crystal first and searches its magnetic orders. HSEsol then relaxes it again on a coarser k-mesh, and its energy is corrected to the usual mesh by the change that r²SCAN shows between the two. In HSE06, where we tested it, that leaves an error of about 2 meV per atom in an insulator, and up to 20 in a metal. Where both functionals give a crystal no moments and a gap of over 0.15 eV, and r²SCAN shows that the coarser mesh displaces its structure, that is corrected in the same way.", "caveats": ["HSEsol keeps HSE06's screening length, which HSE06's authors chose partly by its agreement with 13 solids' measured band gaps."]}, "notes": ["HSEsol began from r²SCAN's result, and ran on a coarser k-mesh. Its energy is corrected to the usual mesh by the change that r²SCAN shows between the two, which in a metal leaves it uncertain by 5 to 20 meV per atom."], "structure": {"cell": {"a": 2.885, "c": 2.815}, "sites": [["W", "1a", 0, 0, 0], ["C", "1d", "1/3", "2/3", 0.5]], "relaxed_in": "HSEsol", "starting_structure": "a measured one from the Crystallography Open Database", "before_relaxation": {"space_group": "P-6m2", "cell": {"a": 2.906, "c": 2.838}, "sites": [["W", "1a", 0, 0, 0], ["C", "1d", "1/3", "2/3", 0.5]]}}, "values": {"volume_Å3_per_atom": 10.15, "density_g_per_cm3": 16.02, "formation_energy_eV_per_atom": -0.237, "band_gap_eV": 0.0, "magnetic_order": "none"}, "measured": ["Measured at 300 K: a = 2.906 Å and c = 2.838 Å (Litasov et al., Journal of Applied Physics, 2010; COD 1501516). The relaxed volume is 2.2% smaller."], "notes_on_the_results": {"notes": ["Relaxed WC: space group P-6m2, 2 atoms in the primitive cell, 10.15 Å³ per atom, 16.02 g/cm³", "Neighbours: W has 6 C at 2.18 Å and 8 W (2 at 2.82 and 6 at 2.89 Å) [WC₆ trigonal prism]. C has 6 W at 2.18 Å.", "Formation energy: −0.237 eV per atom, from bcc W (space group Im-3m) and graphite (space group P6_3/mmc).", "Magnetism: no moments. No lower state with moments came from a search in r²SCAN, or from a start with high spins in HSEsol.", "r²SCAN had relaxed the crystal to 10.42 Å³ per atom.", "Band gap (HSEsol): none, so it is a metal."]}, "run_times": {"this_calculation": ["r²SCAN single point, 6 runs (2 atoms): from 2 s (15×15×15 k-mesh, light settings) to 10 s (15×15×15 k-mesh, spin-polarised, light settings) on 4 vCPUs (Intel Xeon), summing to 32 s.", "r²SCAN relaxation, 2 runs (2 atoms): 22 s (23×23×23 k-mesh, 4 steps) and 23 s (5,202 k-points, 6 steps) on 4 vCPUs (Intel Xeon).", "HSEsol single point, 3 runs (2 atoms, 14×14×14 k-mesh): from 2.5 min (spin-polarised) to 3.4 min on 16 vCPUs (Intel Xeon), summing to 8.6 min.", "HSEsol relaxation (2 atoms, 14×14×14 k-mesh, 5 steps): 2.3 min on 16 vCPUs (Intel Xeon).", "Together these used 3.0 vCPU-hours."]}}